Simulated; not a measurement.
{"material": "amorphous SiO₂/largely crystalline HfO₂ with an oxide layer of 50% La and 50% Th", "family": "dipole layers between amorphous silica and largely crystalline hafnia", "design": {"dopant": "Th", "codopant": "La", "share": 50}, "added_cations_1e14_per_cm2": {"La": 3.63, "Th": 3.63}, "method": "Learned potentials made this structure. NEP89 quenched the two films, and PET-MAD relaxed them, and then, with every mass set to 25 u, melted the middle of the stack at 5000 K, held it at 3200 K for 4.5 ps, cooled it to 1400 K in 9 ps and then to 100 K, and relaxed it. r²SCAN at 500 eV (PAW, Γ point, dipole correction) then relaxed it for up to 12 steps, towards 0.12 eV/Å. Atoms tagged 0 stayed where the potentials put them, and those tagged 2 moved as one body. The undoped stacks' and crystalline oxides' values were calculated beforehand in the DFT code, with the same PAW files. A threshold shift is the vacuum step of a blank, which is the same stack with a layer of HfO₂, less this stack's.", "check_against_measurements": "This method missed its check: for six elements, differences between mean shifts were 0.32 V off, where 0.25 was allowed and predicting no change gives 0.44. That supports a large change's direction, and not its size. The other quantities are unchecked. No measured shift was compared for Th.", "limits": "There is no silicon channel, gate metal or fixed charge, and the layer was put at the interface by hand. The potentials have no explicit long-range electrostatics. PET-MAD's energies favour large dipoles more than r²SCAN's do, so it probably exaggerates differences between layers. The slab's free faces can set its gap. The melt's height is fixed by an assumed volume for each oxide, which the added thickness mostly repeats.", "note": "This is one small glass. Its step scatters from glass to glass by 0.6 to 1.2 V, depending on the layer, so only the mean of many is a prediction. A state's shares are as the DFT code divides it among the atoms, and another division would give other shares.", "zero_of_the_shifts": "The blank only adds HfO₂ to HfO₂, which should shift nothing, yet its vacuum step lies 0.26 ± 0.05 V from that of the stack with no layer, for an unknown cause. So the zero of these shifts is unsure by about that much, and those from the blank were mostly more negative than the measured ones.", "threshold_shift_of_all_cells_V": {"mean": -0.472, "standard_error": 0.069, "cells": 128, "mean_from_the_stack_with_no_layer": -0.207}, "r2SCAN": {"vacuum_step_hafnia_less_silica_eV": -1.762, "slab_gap_eV": 4.348, "highest_filled_state_shares": {"Si": 0.0, "O": 0.92, "Hf": 0.05, "Th": 0.02, "La": 0.01}, "lowest_empty_state_shares": {"Si": 0.0, "O": 0.39, "Hf": 0.59, "Th": 0.01, "La": 0.01}, "threshold_shift_V": -0.033, "largest_force_left_eV_per_angstrom": 0.232, "dopants": {"La": {"effective_coordination_number": 4.82, "oxygen_bond_angstrom": 2.414, "share_of_its_oxygens_on_Si": 0.38, "share_of_its_oxygens_on_Hf": 0.48}, "Th": {"effective_coordination_number": 5.73, "oxygen_bond_angstrom": 2.343, "share_of_its_oxygens_on_Si": 0.57, "share_of_its_oxygens_on_Hf": 0.29}}, "Si_O_Si_bridges": 41, "oxygens_on_one_Si": 14, "O_O_bonds": 0}, "structure_from_the_learned_potentials": {"cell_angstrom": [10.5, 10.5, 30.0], "elements": "Si O O Si O O Si O O O O O O O O O O O Si Si O Si O O O O Si Si O O Si O O Si Si O Si O Si Si O O O O Si Si O O O O O O O Si Si O O O Si Si Si O O Si O O O Si O O O Si O O O O Hf O O O O Hf O O O O Hf O O O O O O Hf O Hf O O Hf O O O O Hf Hf Hf Hf Hf O Hf Hf Hf Hf O Hf Hf Hf O Hf O O O O Hf O Hf O O O O O O O O O O Hf O O Hf O Hf O O O Th La O O Th O O O O O O O O O Th La La O O Th La", "tags": "0010011010001101100100001001101110110010011110000110110111001001011101011112112111121122221212222122122211212111212211221112211122121222112221121111111111111111111111", "positions_angstrom": [[9.808, 4.388, 6.28], [6.827, 3.411, 8.074], [7.599, 5.986, 15.02], [0.954, 9.727, 6.727], [6.502, 7.398, 5.732], [4.962, 6.717, 10.063], [2.868, 4.444, 9.431], [2.878, 5.903, 8.636], [8.594, 7.482, 10.059], [0.759, 0.532, 5.742], [5.803, 4.938, 6.283], [9.678, 7.114, 7.735], [4.957, 5.533, 12.513], [2.916, 2.015, 11.862], [9.866, 4.404, 7.895], [3.07, 8.308, 9.651], [10.207, 1.017, 12.168], [4.779, 7.23, 7.569], [6.358, 0.833, 6.715], [9.136, 1.478, 11.045], [8.28, 4.0, 5.886], [10.03, 7.358, 6.172], [0.396, 3.266, 5.787], [7.738, 0.859, 7.614], [6.359, 4.629, 10.429], [0.888, 8.255, 6.046], [6.811, 3.658, 6.477], [8.281, 7.622, 11.628], [2.476, 10.016, 11.613], [4.859, 0.7, 7.432], [10.429, 3.944, 9.34], [3.738, 7.904, 12.248], [5.551, 2.632, 12.8], [3.263, 0.778, 7.866], [5.834, 3.505, 9.347], [2.753, 4.763, 11.031], [3.914, 7.117, 8.912], [10.159, 9.804, 7.749], [6.088, 1.651, 11.668], [6.037, 6.415, 6.927], [4.265, 3.652, 8.893], [6.788, 7.056, 11.801], [5.932, 2.114, 10.117], [1.518, 3.595, 9.081], [4.005, 6.652, 13.256], [0.844, 1.93, 6.592], [7.196, 6.24, 8.085], [6.655, 10.052, 5.734], [10.175, 5.834, 5.606], [8.319, 3.614, 14.074], [10.399, 5.23, 10.311], [2.39, 1.992, 7.155], [1.141, 7.875, 11.627], [3.46, 0.757, 11.08], [7.415, 8.677, 6.129], [8.708, 9.063, 12.136], [9.589, 2.853, 10.268], [3.274, 0.831, 9.48], [9.21, 0.554, 8.261], [8.287, 7.394, 8.504], [7.553, 4.327, 15.3], [6.299, 2.237, 5.871], [8.869, 8.301, 5.484], [2.597, 8.438, 11.202], [10.222, 1.77, 7.792], [6.056, 3.958, 15.817], [7.691, 1.421, 11.807], [5.803, 5.943, 11.17], [7.6, 8.695, 7.771], [9.075, 0.38, 9.842], [2.43, 9.941, 7.395], [8.943, 6.716, 14.392], [2.401, 0.459, 15.52], [6.208, 8.501, 16.814], [7.858, 5.182, 18.722], [6.4, 9.045, 24.504], [5.324, 2.058, 16.759], [1.582, 8.342, 19.703], [2.902, 9.048, 24.506], [7.286, 1.84, 17.266], [5.567, 0.589, 15.555], [10.275, 9.26, 19.047], [8.422, 10.138, 18.788], [4.647, 6.642, 22.502], [2.955, 5.719, 16.265], [3.371, 2.702, 16.564], [4.645, 2.644, 24.078], [9.899, 6.606, 24.463], [1.149, 9.367, 22.693], [2.899, 3.793, 24.516], [10.282, 8.612, 17.214], [6.396, 1.351, 24.449], [6.431, 5.457, 20.917], [2.899, 10.482, 22.973], [1.141, 1.396, 22.493], [6.401, 10.482, 22.976], [4.645, 1.392, 22.493], [1.28, 5.809, 18.393], [9.9, 10.486, 22.979], [9.9, 9.05, 24.511], [9.949, 5.218, 20.858], [4.65, 9.365, 22.687], [8.149, 1.395, 22.497], [4.651, 7.898, 24.083], [1.16, 1.496, 20.205], [8.131, 0.931, 20.331], [1.146, 2.644, 24.083], [2.528, 4.303, 17.668], [6.394, 3.793, 24.506], [1.037, 6.495, 20.262], [8.278, 6.136, 20.363], [8.22, 3.269, 18.344], [8.152, 7.898, 24.084], [3.29, 8.363, 16.806], [6.397, 5.233, 22.982], [2.898, 5.234, 22.989], [4.615, 5.402, 20.105], [8.705, 4.002, 16.46], [1.15, 7.9, 24.088], [9.897, 1.354, 24.454], [4.239, 3.413, 20.25], [2.95, 0.572, 20.669], [1.798, 2.772, 18.868], [9.899, 5.236, 22.99], [8.152, 6.644, 22.501], [1.484, 1.55, 16.804], [10.069, 0.126, 20.806], [6.34, 0.134, 20.864], [8.15, 4.118, 22.696], [8.153, 9.367, 22.691], [2.748, 5.587, 20.826], [2.899, 6.605, 24.459], [1.582, 8.545, 14.395], [2.895, 1.351, 24.444], [1.148, 4.12, 22.701], [6.402, 6.603, 24.454], [10.152, 3.302, 14.939], [1.124, 0.313, 18.498], [4.644, 4.116, 22.691], [8.147, 2.647, 24.083], [9.896, 3.795, 24.515], [4.913, 1.657, 20.329], [9.558, 2.312, 19.472], [1.145, 6.647, 22.505], [4.715, 7.282, 14.544], [0.818, 5.486, 12.219], [7.774, 9.96, 16.493], [10.273, 5.842, 14.794], [9.091, 6.6, 12.698], [0.102, 9.62, 13.138], [4.993, 0.367, 11.625], [0.919, 3.602, 13.442], [6.896, 2.468, 19.799], [4.473, 4.787, 18.166], [10.304, 1.399, 15.601], [9.086, 8.284, 14.749], [4.72, 0.974, 18.421], [2.671, 5.83, 13.583], [9.55, 7.612, 19.954], [5.079, 6.61, 16.771], [3.663, 9.235, 18.931], [3.552, 3.433, 13.377], [0.98, 3.56, 16.451], [4.729, 7.198, 19.072], [1.273, 7.245, 16.196], [3.928, 9.613, 14.735]]}, "structure_after_r2SCAN": {"cell_angstrom": [10.5, 10.5, 30.0], "elements": "Si O O Si O O Si O O O O O O O O O O O Si Si O Si O O O O Si Si O O Si O O Si Si O Si O Si Si O O O O Si Si O O O O O O O Si Si O O O Si Si Si O O Si O O O Si O O O Si O O O O Hf O O O O Hf O O O O Hf O O O O O O Hf O Hf O O Hf O O O O Hf Hf Hf Hf Hf O Hf Hf Hf Hf O Hf Hf Hf O Hf O O O O Hf O Hf O O O O O O O O O O Hf O O Hf O Hf O O O Th La O O Th O O O O O O O O O Th La La O O Th La", "tags": "0010011010001101100100001001101110110010011110000110110111001001011101011112112111121122221212222122122211212111212211221112211122121222112221121111111111111111111111", "positions_angstrom": [[9.808, 4.388, 6.28], [6.827, 3.411, 8.074], [7.99, 6.078, 14.968], [0.954, 9.727, 6.727], [6.502, 7.398, 5.732], [4.993, 6.733, 10.043], [2.886, 4.456, 9.436], [2.878, 5.903, 8.636], [8.651, 7.555, 10.034], [0.759, 0.532, 5.742], [5.803, 4.938, 6.283], [9.678, 7.114, 7.735], [5.036, 5.562, 12.462], [3.117, 2.162, 11.807], [9.866, 4.404, 7.895], [3.108, 8.355, 9.605], [10.279, 1.178, 12.172], [4.779, 7.23, 7.569], [6.358, 0.833, 6.715], [9.177, 1.548, 11.039], [8.28, 4.0, 5.886], [10.03, 7.358, 6.172], [0.396, 3.266, 5.787], [7.738, 0.859, 7.614], [6.424, 4.662, 10.395], [0.888, 8.255, 6.046], [6.811, 3.658, 6.477], [8.367, 7.733, 11.602], [2.573, 10.112, 11.595], [4.859, 0.7, 7.432], [10.44, 3.996, 9.346], [3.894, 8.008, 12.136], [5.651, 2.541, 13.006], [3.263, 0.778, 7.866], [5.841, 3.527, 9.354], [2.815, 4.877, 11.006], [3.914, 7.117, 8.912], [10.159, 9.804, 7.749], [6.146, 1.694, 11.748], [6.037, 6.415, 6.927], [4.265, 3.652, 8.893], [6.879, 7.109, 11.758], [5.898, 2.183, 10.218], [1.53, 3.604, 9.123], [4.179, 6.763, 13.165], [0.844, 1.93, 6.592], [7.196, 6.24, 8.085], [6.655, 10.052, 5.734], [10.175, 5.834, 5.606], [8.785, 3.728, 13.822], [10.418, 5.307, 10.278], [2.39, 1.992, 7.155], [1.254, 7.971, 11.612], [3.558, 0.859, 11.063], [7.415, 8.677, 6.129], [8.825, 9.167, 12.099], [9.57, 2.92, 10.244], [3.326, 0.852, 9.473], [9.21, 0.554, 8.261], [8.287, 7.394, 8.504], [8.063, 4.397, 15.092], [6.299, 2.237, 5.871], [8.869, 8.301, 5.484], [2.693, 8.536, 11.157], [10.222, 1.77, 7.792], [6.609, 3.991, 15.647], [7.744, 1.469, 11.813], [5.892, 5.988, 11.124], [7.6, 8.695, 7.771], [9.111, 0.431, 9.852], [2.43, 9.941, 7.395], [9.268, 6.901, 14.306], [3.009, 1.015, 14.826], [6.824, 8.511, 16.851], [8.626, 5.271, 18.45], [7.184, 9.148, 24.225], [5.964, 2.05, 16.453], [2.328, 8.421, 19.43], [3.686, 9.151, 24.227], [7.914, 1.896, 16.98], [6.102, 0.49, 15.351], [11.036, 9.31, 18.734], [9.176, 10.198, 18.565], [5.431, 6.745, 22.223], [3.653, 5.655, 15.971], [4.023, 2.754, 16.34], [5.429, 2.748, 23.799], [10.682, 6.709, 24.184], [1.932, 9.47, 22.414], [3.682, 3.896, 24.237], [10.953, 8.6, 16.948], [7.18, 1.455, 24.17], [7.199, 5.548, 20.642], [3.683, 10.585, 22.694], [1.925, 1.5, 22.214], [7.184, 10.586, 22.697], [5.428, 1.495, 22.214], [1.998, 5.859, 18.118], [10.684, 10.59, 22.7], [10.684, 9.153, 24.232], [10.71, 5.303, 20.586], [5.434, 9.468, 22.408], [8.933, 1.499, 22.218], [5.434, 8.002, 23.804], [1.952, 1.513, 19.914], [8.908, 1.016, 20.063], [1.93, 2.748, 23.804], [3.254, 4.348, 17.454], [7.177, 3.896, 24.227], [1.798, 6.578, 19.979], [9.049, 6.23, 20.083], [8.851, 3.336, 18.105], [8.935, 8.002, 23.804], [3.853, 8.459, 16.527], [7.181, 5.336, 22.703], [3.681, 5.337, 22.71], [5.358, 5.481, 19.86], [9.273, 4.057, 16.188], [1.933, 8.004, 23.809], [10.681, 1.457, 24.175], [4.941, 3.475, 19.971], [3.723, 0.622, 20.405], [2.446, 2.813, 18.558], [10.683, 5.339, 22.71], [8.936, 6.748, 22.222], [2.127, 1.611, 16.469], [10.85, 0.229, 20.525], [7.116, 0.228, 20.597], [8.933, 4.222, 22.417], [8.937, 9.47, 22.412], [3.497, 5.66, 20.569], [3.683, 6.709, 24.18], [1.973, 8.865, 14.281], [3.678, 1.454, 24.165], [1.932, 4.223, 22.422], [7.186, 6.706, 24.175], [10.55, 3.133, 14.752], [1.905, 0.346, 18.176], [5.428, 4.219, 22.412], [8.931, 2.75, 23.804], [10.68, 3.899, 24.236], [5.662, 1.737, 20.059], [10.236, 2.386, 19.127], [1.929, 6.75, 22.226], [5.056, 7.456, 14.318], [0.95, 5.592, 12.137], [8.337, 10.004, 16.359], [10.664, 6.15, 14.625], [9.226, 6.726, 12.638], [0.31, 9.756, 13.086], [5.06, 0.376, 11.685], [1.224, 3.677, 13.295], [7.598, 2.55, 19.544], [5.155, 4.87, 17.923], [10.817, 1.26, 15.402], [9.312, 8.472, 14.648], [5.424, 1.05, 18.165], [2.781, 6.114, 13.598], [10.327, 7.692, 19.694], [5.719, 6.688, 16.482], [4.419, 9.302, 18.6], [3.639, 3.428, 13.585], [1.567, 3.518, 16.093], [5.365, 7.23, 18.821], [1.948, 7.251, 15.876], [4.35, 9.84, 14.2]]}, "run_times": ["melt and quench of 2 cells with the learned potential PET-MAD, 64 runs (166 atoms): 2,621 to 6,286 s each on 4 vCPUs (AMD EPYC, Intel Xeon).", "r²SCAN relaxation, 128 runs (166 atoms): 142 to 2,035 s each on 16 vCPUs (AMD EPYC, Intel Xeon).", "HSE06 single point, 4 runs (166 atoms): 445 to 639 s each on 16 vCPUs (AMD EPYC)."]}